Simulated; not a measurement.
{"fragment": "SiH4", "formula": "SiH4", "covered_by": "Si*, 8 in the cell, or 5.9 a nm²", "face": "Ru(10-15)", "about": "Part of a network of reactions for the thermal atomic layer deposition of Ru on itself. The slab was cut from the crystal at rev-vdW-DF2's lattice (a = 2.711, c = 4.276 Å), and is 7.2 Å thick, with its lowest 50% of atoms held. It has narrow (0001) terraces, between steps of both close-packed sorts. In rev-vdW-DF2's tests of this slab with Cl, CO and an adatom, a finer k-mesh than the energies' moved an energy of adsorption by up to 0.01 eV (0.6%), a wider cell (where the site was the same) by 0.01 eV (0.6%), and more held layers by 0.13 eV (7.0%), where the percentages are of those energies' mean size.", "method": "Plane-wave PAW DFT in our DFT code. rev-vdW-DF2 made the structures and vibrations, from starts that learned potentials proposed, and r²SCAN+rVV10, optB88-vdW and RPBE are single points on those structures. optB88-vdW is close kin to rev-vdW-DF2, so their agreement shows little. RPBE has no dispersion, so it binds large fragments too weakly, to the slab and to each other. A star marks what is adsorbed. Energies are electronic, with no zero-point energy unless they say so. PET-MAD ran with D3 dispersion. The slab is Ru80, with its lowest 40 atoms held, in a cell of 1.35 nm² by 25 Å, with a dipole correction. Its k-mesh is 2×2 shifted for structures and 3×3 for energies, which are extrapolated from a Gaussian smearing of 0.2 eV. Each energy had a search for lower electronic states. rev-vdW-DF2's also tested for a magnet, and the other methods have spin only where it found one. In a bond or a structure the slab's atoms are marked (s) and the layer's (l), and z is from the slab's highest atom under the layer alone. Atoms count as bonded within 1.22 times the sum of their covalent radii plus 0.1 Å, and hollows of different stacking aren't told apart. Wavenumbers are with the slab held still, so by the reduced mass the stretch of a bond to one of its atoms is too low, by up to about half where that atom is much the lighter. The layer is held still too, so the stretch of a heavy atom's bond to one of its light atoms can be several times too low. The layer serves as the surface. Its atoms stay near their places in the lowest arrangement found in which all touch the slab, and none of the slab's moves by over about 1.8 Å. Each energy is taken against that layer alone. Whatever the equation names is added to the whole layer. Whether such a layer would form, or last at a process's temperature, isn't tested here.", "the_layer_alone_in_rev-vdW-DF2": {"copies_by_their_bonds": {"Si to 5 Ru": 8}, "contacts_of_bonding_length_between_copies": {"Si–Si": 8}}, "known_errors": ["Against 9 binding energies of H, O and small molecules on Ru, Rh and Ir, derived from measurements, the mean absolute error was 0.33 eV (29% of the mean size) in rev-vdW-DF2, 0.49 (43%) in r²SCAN+rVV10, 0.33 (29%) in optB88-vdW and 0.29 (25%) in RPBE. In rev-vdW-DF2, all of them were too strong. RPBE's error is mostly that of NH₃ and two alkanes, which it binds too weakly or not at all. In rev-vdW-DF2, 7 differences between them of over 0.2 eV (0.61 on average) were 25% off, and 100% had the right sign. So rev-vdW-DF2 missed our pass mark (0.2 eV and 25%, with differences under 50% off and 85% right in sign). Trends between faces are barely tested. No measured case had a halogen, a precursor or a large ligand, or was on Mo or a compound.", "That check is of clean faces. Among spectators only two values were checked, water's binding among O on Ru and CO's barrier to burning among O on Rh (with 0.44 of a layer, against the measured 0.5), and the mean absolute error was 0.18 eV (20% of the mean size) in rev-vdW-DF2, 0.33 (37%) in r²SCAN+rVV10, 0.18 (21%) in optB88-vdW and 0.27 (30%) in RPBE. These are too few for a pass.", "A lower arrangement may exist. A fragment that is no step's reactant has seldom had such a start.", "Of 161 random states and tops on covered faces, a search twice as long from another seed found one lower by over 0.1 eV for 29 (18%), by 1.12 eV at most, and only a higher one for 25. It found one for 1 of the 2 that had none.", "In 14 random cases with no spin in the narrower cells, VASP's r²SCAN+rVV10 gave the saddles' heights over their two ends within 0.008 eV of this program's on average (1.0% of their mean size), and 0.04 eV at worst."], "search": "The learned potential PET-MAD relaxed 32 starts, and then 16 changes to the lowest. The starts brought the free molecule down onto the layer, and as that could bond its centre to the surface, 24 more were docked. Another learned potential relaxed the lowest again, with more starts. DFT relaxed 2 of the proposed structures.", "reaction": "SiH4(g) → SiH4*", "its_energy_eV": {"covered": {"rev-vdW-DF2": -1.93, "r²SCAN+rVV10": -2.25, "optB88-vdW": -1.74, "RPBE": -1.21, "range": "1.04 eV, 58% of their mean size (0.51 eV without RPBE)", "signs": "agree"}}, "in_rev-vdW-DF2": {"bonded": "Si to 2 Ru; H to 1 Ru (×2)", "bonds_to_the_slab_Å": {"Si1–Ru(s)": [2.43, 2.43], "H2–Ru(s)": [1.68], "H4–Ru(s)": [1.68]}, "own_bonds_Å": {"Si1–H2": 1.87, "Si1–H3": 1.49, "Si1–H4": 1.87, "Si1–H5": 1.5}, "bader_charge_e": 0.06, "bader_charges_e": {"Si1": 1.93, "H2": -0.28, "H3": -0.65, "H4": -0.28, "H5": -0.65}, "work_function_eV": {"the_layer_alone": 4.97, "with_it": 4.9}, "wavenumbers_cm-1": "52 118 295 300 374 478 521 618 650 725 953 1725 1738 2107 2138", "structure_Å": "Si1 0.00 0.00 1.95; H2 -0.22 1.81 1.57; H3 1.38 0.15 2.50; H4 0.17 -1.82 1.57; H5 -0.88 -0.10 3.16; Ru(s) -0.91 1.31 0.12; Ru(s) -0.60 -1.48 0.12"}, "notes": ["On the clean face it relaxed to SiH3* + H*."], "doubts": ["Some of these results are doubtful; see the notes after them."], "notes_on_the_results": {"doubts": ["On PET-MAD 12 of 32 starts of SiH4* broke up, so it may split as it lands. Its state is only the lowest that stayed whole."]}, "run_times": ["a search for a fragment's layers with the learned potential PET-MAD (112 atoms): 3,566 s on 16 vCPUs (AMD EPYC).", "anneals by molecular dynamics, and relaxations with a learned potential, and not DFT (88 atoms): 108 s on one shared H100.", "relaxations with a learned potential, and not DFT, 2 runs (88 to 93 atoms): 2 to 17 s each on one shared H100.", "rev-vdW-DF2 relaxation of a slab in our DFT code, 4 runs (88 to 93 atoms): 86 to 137 s each on 16 vCPUs (AMD EPYC).", "rev-vdW-DF2 single point on a slab in our DFT code, with a search for lower electronic states, 3 runs (88 to 93 atoms): 53 to 1,166 s each on 16 vCPUs (AMD EPYC, Intel Xeon).", "a search for a fragment's poses with the learned potential PET-MAD (93 atoms): 395 s on 16 vCPUs (AMD EPYC).", "r²SCAN+rVV10 single point on a slab in our DFT code, with a search for lower electronic states, 2 runs (88 to 93 atoms): 183 to 235 s each on 16 vCPUs (AMD EPYC).", "optB88-vdW single point on a slab in our DFT code, with a search for lower electronic states, 2 runs (88 to 93 atoms): 88 to 141 s each on 16 vCPUs (AMD EPYC, Intel Xeon).", "RPBE single point on a slab in our DFT code, with a search for lower electronic states, 2 runs (88 to 93 atoms): 53 to 58 s each on 16 vCPUs (AMD EPYC).", "rev-vdW-DF2 force constants of an adsorbate by finite differences in our DFT code (93 atoms): 1,167 s on 16 vCPUs (Intel Xeon)."]}